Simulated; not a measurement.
{"formula": "BaAg2SnSe4", "space_group": "I222", "property": "point defect", "of": {"defect": "K on Ba's site"}, "method": {"name": "r²SCAN+rVV10 supercell at one k-point, searched from several starting structures in PBEsol, corrected for its size, and set against HSE06's band edges", "program": "VASP 6.6.1, with our DFT code for the band edges and the permittivity, and pydefect 0.10.1 for the correction", "known_error": "Twenty-four acceptors' levels were 0.26 eV from measured ones on average, and mostly too deep; formation energies were 0.5 eV off for Schottky and Frenkel pairs, nearly all in halides, and a like calculation of neutral oxygen vacancies was 0.8 eV off."}, "notes": ["Charges from +1 to −1 were calculated, in a supercell of 48 atoms whose images lie 11.2 Å apart. There, at one mean-value k-point, away from Γ, VASP relaxed eight defect structures with PBEsol, and then, with r²SCAN+rVV10, the best at each charge that the defect held. A relaxation stops, often at its first step in the second functional, once it is predicted to gain under 4 meV more in the first or 8 meV in the second, and that gain is counted. One that runs out of steps may have up to 50 meV left. The size correction (after Kumagai and Oba) uses a static permittivity of 10.6 to 14.5 by axis.", "Only the nearest neighbours are listed, so longer bonds may be left out.", "The remaining notes are on the crystal's structure and ground state.", "r²SCAN+rVV10 puts Cu's and Ag's filled d levels too high, so such a compound's gap is typically 0.6 to 1.1 eV too narrow, and can close."], "caution": "Some of these results are doubtful; see the notes after them.", "structure": {"cell": {"a": 7.14, "b": 7.463, "c": 8.339}, "sites": [["Ag", "4i", 0, 0, 0.3208], ["Ba", "2b", 0.5, 0, 0], ["Sn", "2d", 0, 0.5, 0], ["Se", "8k", 0.205, 0.3019, 0.1738]], "relaxed_in": "r²SCAN+rVV10", "starting_structure": "a measured one from the Crystallography Open Database"}, "values": {"host_band_gap_eV": 0.87, "stable_charges": [0, -1], "transition_levels": [{"charges": "0/-1", "above_valence_band_eV": 0.03, "below_conduction_band_eV": 0.83, "kind": "shallow acceptor"}], "formation_energy_with_fermi_level_at_valence_band_top_eV": {"0": -0.28, "-1": -0.25}, "formation_energy_with_fermi_level_in_mid_gap_eV": -0.69, "growth_for_these_energies": {"favours_the_defect": "most", "chemical_potentials_from_elements_at_0_K_eV": {"K": -2.39, "Ba": -4.95}, "in_equilibrium_with": ["solid Ag₂Se from the Materials Project", "solid AgSe₂ (structure by analogy)", "solid KAgSnSe₃ from the Materials Project"]}}, "ground_state": {"method": "r²SCAN+rVV10", "program": "our DFT code", "energy_above_hull_meV_per_atom": 0, "magnetic_order": "none"}, "notes_on_the_results": {"notes": ["Its formation energy is below zero at every Fermi level, so either the crystal takes up this defect in bulk, or a competing phase that would limit it isn't listed.", "Aligned by the mean electrostatic potential, HSE06's valence-band top lies 0.30 eV below r²SCAN+rVV10's, and its conduction-band bottom 0.20 eV above r²SCAN+rVV10's, whose gap is 0.36 eV with the supercell's settings. These values leave out spin–orbit coupling, which hardly changes the ground state's gap. Unless it is said below, a deep level stays put while those edges move, so its depth changes by that edge's shift.", "The level (0/−1) is shallow: no deeper state of its hole was found by a search that began in PBEsol, and a hydrogen-like model with a calculated band mass of 0.36 free-electron masses binds it by roughly 0.032 eV.", "At a charge of −1, it has 8 Se at 3.40 to 3.50 Å and 4 Ag at 3.91 to 4.05 Å, where Ba had 8 Se at 3.42 Å and 4 Ag at 4.02 Å."]}, "run_times": {"this_property": ["Our DFT code, r²SCAN single point, 2 runs (8 atoms): 7 s (45 k-points) and 13 s (192 k-points) on 4 vCPUs (AMD EPYC).", "Our DFT code, r²SCAN single point with band energies, 2 runs (8 atoms, 108 k-points): 13 s (bands at 8 k-points) and 33 s (bands at 95 k-points) on 4 vCPUs (AMD EPYC).", "Our DFT code, HSE06 single point with band energies (8 atoms, 4×4×4 k-mesh, bands at 2 k-points): 62 s on 16 vCPUs (AMD EPYC).", "Our DFT code, HSE06 single point (8 atoms, 4×4×4 k-mesh): 48 s on 16 vCPUs (AMD EPYC).", "Our DFT code, r²SCAN single point with band energies (8 atoms, 96 k-points, bands at 4 k-points): 14 s on 4 vCPUs (AMD EPYC).", "Our DFT code, r²SCAN DFPT Γ-point phonons, permittivity and Born charges with their ground state (8 atoms, 192 k-points, 8×8×8 k-mesh for the density and further k-points of its own for the field's response): 1.9 min on 16 vCPUs (AMD EPYC).", "pydefect, finite-size charge corrections, 7 runs: 2 to 3 s each on 4 vCPUs (AMD EPYC), summing to 15 s.", "Its runs, timed or not, include those on the perfect crystal, and any on an element, but not those behind its hull of competing phases."]}}